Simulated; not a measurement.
{"material": "YNi₃ on AlP(001)", "family": "metallic compounds on III–V and II–VI semiconductors", "design": {"semiconductor": "AlP", "face": "(001)", "contact": "YNi3"}, "name": "YNi₃ on AlP(001)", "semiconductor": "AlP", "semiconductor_face": "(001)", "contact": "YNi3", "contact_structure": "relaxed from COD 2310248", "contact_space_group": "R-3m", "spin": "none, so any magnetic order is left out", "terminating_element": null, "segregated_element": null, "method": "Periodic cells of alternating semiconductor and contact, each with two interfaces and its own orientation of the contact, which takes the strain. The learned potential PET-MAD chose each cell's endings and arrangement. Our DFT code then relaxed all but the semiconductor's middle in r²SCAN (PAW, 480 eV). A barrier joins r²SCAN's Fermi level to the bulk's HSE06 band edges through the electrostatic potential in that middle, with spin–orbit coupling in the valence edge. It and the interface energy are means of the cell's two interfaces. The interface energy is against the bulk semiconductor and the strained contact, whose strain energy is the learned potential's, at the chemical potentials given, which are in the middle of any range that is left free, and against the pure element for any added atoms. That with no reservoir has each cell at the potentials that favour it least, of those that the two crystals allow. A relaxation has settled once its forces are under 0.12 eV/Å and the next step promises under 0.03 eV, or once they are under 0.35 eV/Å and two steps have gained under 0.03 eV.", "check_against_measurements": {"summary": "This method failed its comparison with measurements on such contacts. Against 47 published barriers of cleanly laid contacts on III–V crystals, nearly all pure metals and two on an antimony-covered face, it was 0.30 eV off (root mean square), and 0.19 eV too low on average. The difference between two contacts on one crystal was 0.22 eV off, which is worse than the 0.17 eV of predicting none, though the difference between two semiconductors under one metal did beat that. These compounds, the ordered alloys and interface energies are unchecked. So these values are this method's, and aren't known to be a real contact's.", "properties": {}}, "notes": ["every interface is clean and at 0 K; the search lets the outer 3 to 4 Å of each crystal mix, which for a reactive metal can take up most or all of the contact, as that may be only 11 Å thick", "the search is short and can miss the lowest arrangement, and the barriers have no image lowering or band bending", "the k-mesh is shifted to leave out the zone's centre, so states at a band's very edge aren't sampled; a negative barrier means that the Fermi level lies in the band, and its size is rough", "VASP supplied the band edges' small steps from the k-mesh to the true extrema, and the spin–orbit shift"], "caution": "Some of these results are doubtful; see the notes after them.", "electron_barrier_eV": 0.25, "hole_barrier_eV": 2.01, "hse06_band_gap_eV": 2.26, "interface_energy_J_per_m2": 0.16, "interface_energy_with_no_reservoir_J_per_m2": 1.01, "values_are": "means over the cells", "cells_without_a_result": 0, "barrier_standard_error_eV": 0.14, "barrier_standard_error_is": "from the 0.14 eV by which such a contact's cells usually scatter", "chemical_potentials_against_the_elements_eV": {"Al": -0.75, "P": -0.75, "Y": -0.72, "Ni": -0.24}, "cells": [{"contact_face": "(10-11)", "contact_strains_percent": [4.6, -5.3], "area_angstrom2": 119.8, "formula": "Al64Ni86P72Y38", "electron_barrier_eV": 0.25, "hole_barrier_eV": 2.01, "interface_energy_J_per_m2": 0.16, "k_mesh": [2, 2, 1], "largest_force_eV_per_angstrom": 0.086, "relaxation_settled": true, "thickest_mixed_layer_angstrom": 1.5, "contact_atoms": 124, "contact_atoms_over_3.6_angstrom_from_the_semiconductors": 89, "structure_from_the_learned_potential": {"lattice_angstrom": [[7.738, 7.738, 0.0], [-7.738, 7.738, 0.0], [5.584, 1.532, 38.665]], "species": ["Ni", "Ni", "Ni", "Ni", "Ni", "Ni", "Ni", "Ni", "Ni", "Ni", "Ni", "Ni", "Ni", "Ni", "Ni", "Ni", "Ni", "Ni", "Y", "Y", "Ni", "Y", "Ni", "Ni", "Y", "Y", "Ni", "Ni", "Ni", "Y", "Y", "P", "Y", "P", "Y", "P", "P", "P", "P", "Y", "P", "Y", "P", "Al", "Al", "Al", "Al", "Al", "Al", "Al", "Al", "P", "P", "P", "P", "P", "P", "P", "P", "Al", "Al", "Al", "Al", "Al", "Al", "Al", "Al", "P", "P", "P", "P", "P", "P", "P", "P", "Al", "Al", "Al", "Al", "Al", "Al", "Al", "Al", "P", "P", "P", "P", "P", "P", "P", "P", "Al", "Al", "Al", "Al", "Al", "Al", "Al", "Al", "P", "P", "P", "P", "P", "P", "P", "P", "Al", "Al", "Al", "Al", "Al", "Al", "Al", "Al", "P", "P", "P", "P", "P", "P", "P", "P", "Al", "Al", "Al", "Al", "Al", "Al", "Al", "Al", "P", "P", "P", "P", "P", "P", "P", "P", "Al", "Al", "Al", "Al", "Al", "Al", "Al", "Al", "P", "P", "P", "P", "P", "P", "P", "P", "Al", "Al", "Al", "Al", "Al", "Al", "Al", "Al", "Ni", "P", "P", "P", "P", "P", "P", "Y", "P", "P", "Y", "Y", "Y", "Ni", "Y", "Y", "Y", "Ni", "Y", "Ni", "Ni", "Ni", "Ni", "Y", "Ni", "Ni", "Ni", "Ni", "Ni", "Ni", "Ni", "Ni", "Ni", "Ni", "Ni", "Ni", "Ni", "Ni", "Ni", "Ni", "Ni", "Ni", "Ni", "Y", "Y", "Y", "Ni", "Ni", "Ni", "Y", "Y", "Y", "Ni", "Ni", "Ni", "Y", "Y", "Y", "Ni", "Ni", "Ni", "Ni", "Ni", "Ni", "Ni", "Ni", "Ni", "Ni", "Ni", "Ni", "Ni", "Ni", "Ni", "Ni", "Ni", "Ni", "Ni", "Ni", "Ni", "Y", "Y", "Y", "Ni", "Ni", "Ni", "Y", "Y", "Y", "Ni", "Ni", "Ni", "Y", "Y", "Y", "Ni", "Ni", "Ni"], "cartesian_positions_angstrom": [[-1.119, 6.661, -15.389], [1.883, 6.632, -15.178], [-6.093, 6.634, -15.052], [-3.543, 6.731, -15.133], [-0.998, 14.282, -14.903], [4.294, 6.694, -14.86], [0.366, 12.34, -14.604], [2.965, 4.621, -14.551], [-2.237, 4.729, -14.538], [-1.038, 10.34, -14.397], [4.265, 10.324, -14.321], [-3.517, 10.317, -14.404], [1.585, 2.641, -14.348], [1.671, 10.42, -14.197], [-0.989, 2.696, -14.198], [0.238, 0.643, -14.234], [-2.01, 8.189, -13.889], [2.608, 8.33, -13.712], [0.234, 6.213, -13.29], [-4.673, 5.081, -13.218], [0.485, 14.123, -12.891], [-4.794, 8.397, -13.169], [3.243, 6.204, -12.756], [0.095, 9.029, -12.772], [-2.042, 12.415, -12.789], [5.501, 8.078, -12.592], [0.284, 1.889, -12.339], [3.191, 10.159, -12.276], [-2.4, 9.914, -12.258], [2.169, 3.753, -11.807], [-1.877, 3.709, -11.717], [-0.497, 13.65, -10.878], [1.859, 7.99, -10.997], [-0.486, 9.793, -10.761], [-2.025, 7.544, -11.196], [3.672, 5.814, -10.553], [-3.956, 5.679, -10.457], [-3.973, 9.566, -10.473], [-0.053, 5.708, -10.426], [1.458, 11.634, -10.616], [3.968, 9.718, -10.299], [-6.211, 7.556, -10.463], [0.077, 2.146, -10.201], [5.624, 5.853, -9.178], [-2.058, 9.765, -9.002], [1.888, 5.656, -8.983], [-1.852, 1.895, -8.872], [-5.72, 9.911, -8.809], [-2.106, 5.677, -8.724], [-4.741, 5.794, -8.226], [2.472, 9.624, -8.513], [-1.919, 7.792, -7.62], [1.93, 7.609, -7.553], [-1.963, 11.692, -7.658], [-1.896, 3.758, -7.442], [1.849, 11.606, -7.531], [5.793, 7.662, -7.599], [-5.815, 7.819, -7.566], [1.973, 3.96, -7.385], [-0.03, -0.012, -6.169], [0.004, 3.866, -6.088], [-3.861, 3.884, -6.14], [-3.833, 7.741, -6.177], [3.946, 3.885, -6.122], [3.898, 7.714, -6.153], [-0.02, 7.743, -6.172], [-0.092, 11.613, -6.154], [0.0, 1.935, -4.788], [0.0, 5.804, -4.788], [-3.869, 5.804, -4.788], [-3.869, 9.673, -4.788], [3.869, 5.804, -4.788], [3.869, 9.673, -4.788], [0.0, 9.673, -4.788], [0.0, 13.542, -4.788], [1.935, 13.542, -3.42], [1.935, 1.935, -3.42], [5.804, 9.673, -3.42], [-1.935, 5.804, -3.42], [-1.935, 9.673, -3.42], [-1.935, 13.542, -3.42], [1.935, 5.804, -3.42], [1.935, 9.673, -3.42], [-5.804, 7.738, -2.052], [1.935, 3.869, -2.052], [-1.935, 3.869, -2.052], [-1.935, 7.738, -2.052], [-1.935, 11.608, -2.052], [5.804, 7.738, -2.052], [1.935, 7.738, -2.052], [1.935, 11.608, -2.052], [-3.869, 3.869, -0.684], [-3.869, 7.738, -0.684], [0.0, 0.0, -0.684], [0.0, 3.869, -0.684], [0.0, 7.738, -0.684], [0.0, 11.608, -0.684], [3.869, 3.869, -0.684], [3.869, 7.738, -0.684], [-3.869, 5.804, 0.684], [-3.869, 9.673, 0.684], [0.0, 1.935, 0.684], [0.0, 5.804, 0.684], [0.0, 9.673, 0.684], [0.0, 13.542, 0.684], [3.869, 5.804, 0.684], [3.869, 9.673, 0.684], [5.804, 9.673, 2.052], [-1.935, 5.804, 2.052], [-5.804, 5.804, 2.052], [1.935, 1.935, 2.052], [1.935, 5.804, 2.052], [1.935, 9.673, 2.052], [-1.935, 9.673, 2.052], [5.804, 5.804, 2.052], [-1.935, 3.869, 3.42], [-1.935, 7.738, 3.42], [-5.804, 7.738, 3.42], [1.935, 3.869, 3.42], [1.935, 7.738, 3.42], [1.935, 11.608, 3.42], [-1.935, 11.608, 3.42], [5.804, 7.738, 3.42], [0.0, 0.0, 4.788], [0.0, 3.869, 4.788], [-3.869, 3.869, 4.788], [-3.869, 7.738, 4.788], [3.869, 3.869, 4.788], [3.869, 7.738, 4.788], [0.0, 7.738, 4.788], [0.0, 11.608, 4.788], [-0.005, 1.936, 6.175], [-0.012, 5.808, 6.175], [-3.865, 5.796, 6.173], [-3.873, 9.665, 6.16], [3.881, 5.816, 6.152], [3.878, 9.686, 6.185], [-0.032, 9.664, 6.168], [0.02, 13.535, 6.182], [1.944, 5.865, 7.49], [1.91, 9.663, 7.495], [-5.802, 9.636, 7.508], [-1.93, 13.517, 7.51], [-1.947, 5.822, 7.542], [1.963, 13.501, 7.544], [-1.965, 9.664, 7.545], [-1.918, 1.944, 7.56], [2.019, 3.903, 8.784], [-5.844, 7.69, 8.904], [-1.954, 11.621, 8.9], [5.785, 7.718, 8.907], [-1.963, 7.728, 8.947], [1.897, 11.548, 8.959], [1.987, 7.773, 8.933], [-1.952, 3.908, 9.018], [3.794, 10.637, 10.005], [0.198, 3.921, 10.175], [0.029, 7.858, 10.236], [-3.944, 7.699, 10.29], [3.853, 3.94, 10.268], [-0.043, 15.362, 10.279], [-0.081, 11.573, 10.313], [3.866, 7.602, 10.405], [5.597, 9.18, 10.697], [-3.917, 9.715, 11.503], [-0.03, 1.961, 11.584], [0.056, 5.966, 11.697], [-0.085, 13.488, 11.794], [-0.003, 9.704, 11.807], [3.755, 5.716, 11.834], [-2.096, 4.314, 12.026], [-4.078, 6.116, 12.166], [4.01, 9.611, 12.273], [1.951, 11.533, 12.888], [-2.05, 8.03, 12.902], [-6.045, 7.906, 13.095], [-1.592, 2.01, 13.141], [1.815, 7.752, 13.243], [-1.939, 11.538, 13.463], [1.324, 3.873, 13.463], [-4.252, 9.815, 13.554], [5.663, 7.246, 13.546], [-0.548, 6.007, 13.874], [0.288, 13.466, 13.957], [3.501, 5.648, 13.975], [-1.285, 3.804, 14.714], [-3.314, 5.434, 14.987], [0.565, 11.399, 15.127], [-0.52, 9.404, 15.052], [4.638, 9.76, 15.042], [3.496, 3.642, 15.247], [-0.422, 1.734, 15.207], [-2.948, 9.372, 15.337], [2.092, 9.6, 15.228], [-5.696, 9.494, 15.363], [3.432, 7.559, 15.498], [-7.054, 7.472, 15.61], [-1.67, 7.402, 15.614], [2.097, 5.503, 15.908], [1.836, 13.199, 15.925], [-0.674, 13.254, 16.019], [4.691, 5.522, 15.977], [-0.434, 5.452, 16.109], [0.831, 3.519, 16.289], [-1.803, 11.208, 16.274], [3.194, 11.302, 16.354], [0.823, 7.827, 16.805], [5.912, 7.919, 16.925], [-4.44, 7.842, 16.968], [0.756, 1.426, 17.396], [-1.752, 9.103, 17.365], [3.414, 9.174, 17.279], [-1.788, 3.288, 17.614], [-4.394, 11.005, 17.883], [0.745, 10.995, 17.786], [-1.854, 12.905, 18.066], [-4.405, 5.234, 17.973], [0.834, 5.133, 18.065], [-1.792, 6.483, 18.292], [3.361, 6.482, 18.202], [0.729, 14.209, 18.27], [-1.778, 10.802, 19.025], [3.388, 10.844, 18.979], [0.728, 3.058, 19.145], [4.669, 8.89, 19.402], [-5.65, 8.87, 19.454], [-0.49, 8.837, 19.418], [-0.529, 1.104, 19.421], [-3.097, 8.866, 19.454], [2.068, 8.883, 19.354], [5.918, 6.842, 19.785], [-4.373, 6.847, 19.79], [0.792, 6.831, 19.719], [4.64, 4.796, 20.171], [2.089, 12.551, 20.121], [-0.5, 4.829, 20.163], [-0.536, 12.556, 20.149], [-3.092, 4.811, 20.125], [2.078, 4.795, 20.169], [-1.752, 2.881, 20.455], [-4.428, 10.586, 20.638], [0.793, 10.602, 20.515], [-1.823, 7.167, 21.356], [3.331, 7.181, 21.177], [-6.929, 7.217, 21.265], [5.994, 8.548, 21.53], [-4.376, 8.483, 21.621], [0.761, 8.444, 21.473], [3.407, 10.424, 21.841], [0.775, 2.643, 22.018], [-1.835, 10.398, 21.752], [3.372, 4.564, 22.293], [0.775, 12.342, 22.194], [-1.797, 4.445, 22.274], [-4.41, 5.844, 22.563], [0.781, 5.784, 22.461], [-1.805, 13.582, 22.6], [-4.244, 10.157, 23.317], [0.682, 10.195, 22.985], [-1.766, 2.311, 23.531]]}, "structure_relaxed_in_r2scan": {"lattice_angstrom": [[7.738, 7.738, 0.0], [-7.738, 7.738, 0.0], [5.568, 1.547, 38.672]], "species": ["Ni", "Ni", "Ni", "Ni", "Ni", "Ni", "Ni", "Ni", "Ni", "Ni", "Ni", "Ni", "Ni", "Ni", "Ni", "Ni", "Ni", "Ni", "Y", "Y", "Ni", "Y", "Ni", "Ni", "Y", "Y", "Ni", "Ni", "Ni", "Y", "Y", "P", "Y", "P", "Y", "P", "P", "P", "P", "Y", "P", "Y", "P", "Al", "Al", "Al", "Al", "Al", "Al", "Al", "Al", "P", "P", "P", "P", "P", "P", "P", "P", "Al", "Al", "Al", "Al", "Al", "Al", "Al", "Al", "P", "P", "P", "P", "P", "P", "P", "P", "Al", "Al", "Al", "Al", "Al", "Al", "Al", "Al", "P", "P", "P", "P", "P", "P", "P", "P", "Al", "Al", "Al", "Al", "Al", "Al", "Al", "Al", "P", "P", "P", "P", "P", "P", "P", "P", "Al", "Al", "Al", "Al", "Al", "Al", "Al", "Al", "P", "P", "P", "P", "P", "P", "P", "P", "Al", "Al", "Al", "Al", "Al", "Al", "Al", "Al", "P", "P", "P", "P", "P", "P", "P", "P", "Al", "Al", "Al", "Al", "Al", "Al", "Al", "Al", "P", "P", "P", "P", "P", "P", "P", "P", "Al", "Al", "Al", "Al", "Al", "Al", "Al", "Al", "Ni", "P", "P", "P", "P", "P", "P", "Y", "P", "P", "Y", "Y", "Y", "Ni", "Y", "Y", "Y", "Ni", "Y", "Ni", "Ni", "Ni", "Ni", "Y", "Ni", "Ni", "Ni", "Ni", "Ni", "Ni", "Ni", "Ni", "Ni", "Ni", "Ni", "Ni", "Ni", "Ni", "Ni", "Ni", "Ni", "Ni", "Ni", "Y", "Y", "Y", "Ni", "Ni", "Ni", "Y", "Y", "Y", "Ni", "Ni", "Ni", "Y", "Y", "Y", "Ni", "Ni", "Ni", "Ni", "Ni", "Ni", "Ni", "Ni", "Ni", "Ni", "Ni", "Ni", "Ni", "Ni", "Ni", "Ni", "Ni", "Ni", "Ni", "Ni", "Ni", "Y", "Y", "Y", "Ni", "Ni", "Ni", "Y", "Y", "Y", "Ni", "Ni", "Ni", "Y", "Y", "Y", "Ni", "Ni", "Ni"], "cartesian_positions_angstrom": [[-1.108, 6.683, -15.377], [1.891, 6.606, -15.123], [-6.083, 6.639, -15.033], [-3.515, 6.733, -15.122], [-0.995, 14.274, -14.9], [4.31, 6.709, -14.864], [0.373, 12.351, -14.623], [2.996, 4.601, -14.542], [-2.226, 4.717, -14.579], [-1.005, 10.341, -14.4], [4.285, 10.308, -14.326], [-3.502, 10.298, -14.384], [1.603, 2.607, -14.347], [1.635, 10.424, -14.192], [-0.993, 2.7, -14.186], [0.218, 0.641, -14.231], [-1.98, 8.2, -13.862], [2.557, 8.338, -13.706], [0.183, 6.179, -13.262], [-4.642, 5.059, -13.215], [0.468, 14.1, -12.885], [-4.751, 8.366, -13.142], [3.255, 6.222, -12.771], [0.106, 9.045, -12.751], [-2.05, 12.421, -12.797], [5.531, 8.104, -12.606], [0.301, 1.894, -12.34], [3.212, 10.136, -12.297], [-2.373, 9.896, -12.207], [2.184, 3.749, -11.812], [-1.873, 3.728, -11.642], [-0.491, 13.616, -10.861], [1.891, 7.968, -10.988], [-0.454, 9.771, -10.738], [-1.976, 7.511, -11.068], [3.674, 5.791, -10.566], [-3.994, 5.734, -10.506], [-3.958, 9.56, -10.455], [0.017, 5.679, -10.471], [1.485, 11.611, -10.656], [3.95, 9.75, -10.286], [-6.25, 7.555, -10.443], [0.076, 2.174, -10.213], [5.619, 5.862, -9.185], [-2.05, 9.81, -9.013], [1.888, 5.646, -8.983], [-1.865, 1.896, -8.893], [-5.722, 9.923, -8.815], [-2.285, 5.685, -8.622], [-4.84, 5.806, -8.235], [2.37, 9.634, -8.556], [-1.903, 7.825, -7.632], [1.943, 7.607, -7.547], [-1.975, 11.712, -7.648], [-1.899, 3.74, -7.432], [1.841, 11.601, -7.486], [5.789, 7.67, -7.602], [-5.817, 7.85, -7.539], [1.971, 3.96, -7.379], [-0.042, -0.009, -6.183], [0.004, 3.866, -6.099], [-3.869, 3.882, -6.155], [-3.816, 7.728, -6.206], [3.944, 3.884, -6.128], [3.898, 7.719, -6.171], [-0.01, 7.745, -6.192], [-0.112, 11.614, -6.162], [0.0, 1.935, -4.788], [0.0, 5.804, -4.788], [-3.869, 5.804, -4.788], [-3.869, 9.673, -4.788], [3.869, 5.804, -4.788], [3.869, 9.673, -4.788], [0.0, 9.673, -4.788], [0.0, 13.542, -4.788], [1.935, 13.542, -3.42], [1.935, 1.935, -3.42], [5.804, 9.673, -3.42], [-1.935, 5.804, -3.42], [-1.935, 9.673, -3.42], [-1.935, 13.542, -3.42], [1.935, 5.804, -3.42], [1.935, 9.673, -3.42], [-5.804, 7.738, -2.052], [1.935, 3.869, -2.052], [-1.935, 3.869, -2.052], [-1.935, 7.738, -2.052], [-1.935, 11.608, -2.052], [5.804, 7.738, -2.052], [1.935, 7.738, -2.052], [1.935, 11.608, -2.052], [-3.869, 3.869, -0.684], [-3.869, 7.738, -0.684], [0.0, 0.0, -0.684], [0.0, 3.869, -0.684], [0.0, 7.738, -0.684], [0.0, 11.608, -0.684], [3.869, 3.869, -0.684], [3.869, 7.738, -0.684], [-3.869, 5.804, 0.684], [-3.869, 9.673, 0.684], [0.0, 1.935, 0.684], [0.0, 5.804, 0.684], [0.0, 9.673, 0.684], [0.0, 13.542, 0.684], [3.869, 5.804, 0.684], [3.869, 9.673, 0.684], [5.804, 9.673, 2.052], [-1.935, 5.804, 2.052], [-5.804, 5.804, 2.052], [1.935, 1.935, 2.052], [1.935, 5.804, 2.052], [1.935, 9.673, 2.052], [-1.935, 9.673, 2.052], [5.804, 5.804, 2.052], [-1.935, 3.869, 3.42], [-1.935, 7.738, 3.42], [-5.804, 7.738, 3.42], [1.935, 3.869, 3.42], [1.935, 7.738, 3.42], [1.935, 11.608, 3.42], [-1.935, 11.608, 3.42], [5.804, 7.738, 3.42], [0.0, 0.0, 4.788], [0.0, 3.869, 4.788], [-3.869, 3.869, 4.788], [-3.869, 7.738, 4.788], [3.869, 3.869, 4.788], [3.869, 7.738, 4.788], [0.0, 7.738, 4.788], [0.0, 11.608, 4.788], [-0.002, 1.935, 6.167], [-0.014, 5.805, 6.158], [-3.864, 5.796, 6.159], [-3.874, 9.667, 6.15], [3.892, 5.815, 6.144], [3.88, 9.684, 6.175], [-0.034, 9.666, 6.155], [0.017, 13.536, 6.167], [1.945, 5.846, 7.48], [1.906, 9.664, 7.495], [-5.798, 9.632, 7.523], [-1.922, 13.532, 7.531], [-1.946, 5.819, 7.542], [1.958, 13.499, 7.543], [-1.967, 9.667, 7.548], [-1.916, 1.936, 7.565], [2.027, 3.9, 8.788], [-5.834, 7.685, 8.896], [-1.951, 11.625, 8.886], [5.773, 7.723, 8.915], [-1.969, 7.727, 8.921], [1.904, 11.547, 8.94], [1.964, 7.756, 8.886], [-1.928, 3.901, 8.986], [3.814, 10.697, 10.025], [0.202, 3.941, 10.184], [0.021, 7.846, 10.216], [-3.933, 7.684, 10.296], [3.866, 3.948, 10.285], [-0.032, 15.396, 10.286], [-0.079, 11.592, 10.302], [3.809, 7.642, 10.404], [5.586, 9.118, 10.746], [-3.861, 9.704, 11.494], [0.007, 1.988, 11.583], [0.058, 5.985, 11.704], [-0.082, 13.495, 11.795], [0.013, 9.699, 11.748], [3.755, 5.744, 11.831], [-2.081, 4.313, 12.045], [-4.083, 6.108, 12.156], [4.015, 9.609, 12.253], [1.955, 11.506, 12.874], [-2.038, 8.038, 12.923], [-6.057, 7.932, 13.068], [-1.602, 1.97, 13.128], [1.802, 7.769, 13.245], [-1.913, 11.522, 13.497], [1.318, 3.879, 13.472], [-4.255, 9.826, 13.537], [5.697, 7.21, 13.585], [-0.538, 6.001, 13.859], [0.323, 13.455, 13.943], [3.497, 5.639, 13.957], [-1.295, 3.792, 14.696], [-3.326, 5.424, 15.009], [0.59, 11.407, 15.124], [-0.542, 9.434, 15.165], [4.601, 9.772, 15.039], [3.501, 3.631, 15.261], [-0.41, 1.736, 15.198], [-2.952, 9.371, 15.334], [2.073, 9.588, 15.241], [-5.696, 9.476, 15.347], [3.434, 7.557, 15.491], [-7.055, 7.463, 15.601], [-1.654, 7.384, 15.608], [2.123, 5.494, 15.902], [1.833, 13.194, 15.95], [-0.675, 13.244, 15.99], [4.691, 5.517, 15.965], [-0.403, 5.439, 16.086], [0.844, 3.51, 16.264], [-1.821, 11.22, 16.304], [3.19, 11.294, 16.38], [0.831, 7.804, 16.813], [5.911, 7.933, 16.916], [-4.44, 7.845, 16.975], [0.764, 1.428, 17.388], [-1.772, 9.08, 17.365], [3.419, 9.168, 17.272], [-1.775, 3.299, 17.61], [-4.413, 10.995, 17.897], [0.73, 10.98, 17.798], [-1.85, 12.928, 18.06], [-4.403, 5.25, 17.978], [0.821, 5.125, 18.064], [-1.789, 6.496, 18.298], [3.367, 6.482, 18.202], [0.72, 14.215, 18.272], [-1.786, 10.807, 19.011], [3.402, 10.85, 18.945], [0.706, 3.051, 19.166], [4.671, 8.889, 19.404], [-5.646, 8.876, 19.462], [-0.497, 8.84, 19.425], [-0.541, 1.099, 19.412], [-3.099, 8.866, 19.467], [2.067, 8.897, 19.354], [5.913, 6.841, 19.792], [-4.382, 6.852, 19.785], [0.803, 6.842, 19.71], [4.648, 4.799, 20.173], [2.081, 12.553, 20.122], [-0.492, 4.851, 20.168], [-0.548, 12.562, 20.157], [-3.104, 4.818, 20.127], [2.076, 4.804, 20.167], [-1.75, 2.895, 20.436], [-4.439, 10.595, 20.682], [0.784, 10.61, 20.534], [-1.832, 7.178, 21.365], [3.336, 7.189, 21.18], [-6.943, 7.226, 21.278], [5.992, 8.559, 21.537], [-4.388, 8.478, 21.614], [0.759, 8.452, 21.478], [3.401, 10.432, 21.824], [0.743, 2.648, 22.027], [-1.819, 10.405, 21.758], [3.372, 4.589, 22.299], [0.758, 12.35, 22.213], [-1.811, 4.446, 22.27], [-4.43, 5.846, 22.572], [0.776, 5.805, 22.473], [-1.799, 13.599, 22.622], [-4.23, 10.173, 23.301], [0.695, 10.199, 22.993], [-1.764, 2.313, 23.555]]}}], "notes_on_the_results": {"notes": ["in cell 1 the two interfaces together are rich in the semiconductor's anions, as the search could choose among a face's endings and add atoms; a real contact with fewer to draw on could have another barrier", "in its cell the two crystals have mixed, so the interface isn't abrupt: the barrier there is that of the mixed layer found, and not of the contact's own crystal and face, and the interface energy includes the heat of that reaction, as far as this thin cell and short search let it go", "the search could add or remove atoms at the chemical potentials given, as if from a reservoir, and the interface energy includes what that gained; had the two crystals been their only source, with pure elements left over, the same cells would give 1.01 J/m², or less if those elements reacted in turn"]}, "run_times": ["structure search with the learned potential PET-MAD (260 atoms): 1,565 s on 16 vCPUs (AMD EPYC).", "r²SCAN relaxation in our DFT code (260 atoms): 686 s on 60 vCPUs (AMD EPYC).", "r²SCAN single point in our DFT code (260 atoms): 578 s on 60 vCPUs (AMD EPYC)."]}